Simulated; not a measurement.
{"reaction": "Hf(CF3)Cl3 → HfCl3 + CF3", "what": "Loss of CF3 from trichloro(trifluoromethyl)hafnium as a radical, in the gas", "ligands": {"CF3": "trifluoromethyl"}, "about": "Each species is calculated as one uncharged molecule in vacuum, in its lowest form found, whatever its form in a real solid, liquid or vapour. Molecules are chosen to fill series, and some have never been made.", "series": ["Loss of CF3 from M(CF3)Cl3 as a radical, in the gas", "Loss of X from HfCl3X as a radical, in the gas", "Loss of CF3 from Hf(CF3)Z3 as a radical, in the gas"], "method": {"program": "The DFT code, in Gaussian basis sets, with all electrons and scalar relativity (X2C).", "structures": "Shapes, conformers and spins were searched with the learned potential OrbMol-v2. The lowest few of each spin were then relaxed in PBE0-D3(BJ), which also gave the harmonic vibrations. That used x2c-TZVPPall on C and H, and the energies' basis on other atoms.", "energies": "Single points on those structures, each with a search for lower electronic states, in x2c-TZVPPall (quadruple zeta from K on) with added diffuse functions, and with no counterpoise correction. Open shells are unrestricted, and so is a singlet where that lowers it. Each species has the spin that is lowest in ωB97M-V, which is the main method. ωB97M(2) is a double hybrid. Its second-order term can fail badly for a partly filled d shell, above all in the first row.", "CCSD(T)": "On restricted Hartree–Fock orbitals, in x2c-TZVPPall, plus MP2's change on going to x2c-QZVPPall with added diffuse functions. Hf to Hg instead have cc-pwCVTZ-PP and cc-pwCVQZ-PP, with core potentials. The valence is correlated, with any shells just under it, and the rest is frozen. It isn't extrapolated to a complete basis.", "thermal_terms": "An ideal gas at 1 bar, of rigid rotors with PBE0-D3(BJ)'s unscaled harmonic vibrations. The entropy of modes under about 100 cm⁻¹ is damped by Grimme's formula. Only one conformer counts, so entropies and free energies of floppy molecules are rough. All the methods share these terms, and the spin–orbit shift.", "charges_and_bond_orders": "Intrinsic charges and spin populations come from the DFT code's own form of intrinsic atomic orbitals, and bond orders are Wiberg–Mayer indices in similar orbitals.", "spin_orbit_coupling": "Its shift is that of self-consistent two-component PBE0, in a triple-zeta basis with spin–orbit core potentials on heavy atoms. A light degenerate radical has its first-order lowering instead, and a free F, Cl or Br atom has its hydride's shift plus that lowering (an atom's from the DFT code's built-in PBE atom)."}, "check_against_measurements": "This reaction counts as unchecked, as the check had too few cases like it. On 30 measured transition metals' bond enthalpies (nearly all to F, Cl or methyl, and none of them to Zr or Hf), ωB97M-V is off by a mean of 18 kJ/mol (4.8%), and passes the marks that were set beforehand.", "check_of_the_search": "Of 139 random reactions that were searched again, with 2.5 times the effort and other random starts, 0 of 263 species and 2 of 32 saddles came out over 4 kJ/mol lower. The largest fall in a barrier was 41 kJ/mol (13%). The reaction enthalpies moved by a mean of 0.1 kJ/mol (0.04%). That leaves out 1 whose repeat hadn't ended.", "products_less_reactants": {"enthalpy_at_298_K_kJ_per_mol": {"ωB97M-V": 303.2, "PBE0-D3(BJ)": 282.0, "r²SCAN-D4": 279.9, "ωB97M(2)": 300.1, "CCSD(T)": 297.4}, "agreement": "The 5 values agree on its sign. They span 23 kJ/mol, or 8% of ωB97M-V's.", "its_parts_kJ_per_mol": {"ωB97M-V electronic energy": 307.3, "spin–orbit shift": -0.4, "PBE0-D3(BJ) zero-point energy": -2.4, "heating to 298 K": -1.3}, "PBE0-D3(BJ)_entropy_at_298_K_J_per_mol_K": 170, "ωB97M-V_Gibbs_energy_at_1_bar_kJ_per_mol": {"298 K": 252, "500 K": 216, "700 K": 180}, "D3(BJ)_dispersion's_part_of_PBE0's_value_kJ_per_mol": 8.7}, "the_broken_bond_in_PBE0-D3(BJ)": {"ligand": "CF3", "distances_Å": {"Hf–C": 2.272}, "bond_order": 0.73, "relaxed_force_constant_N_per_m": 186, "ligand's_intrinsic_charge_e": -0.38, "ligand's_Bader_charge_e": -0.6, "electronic_energy_to_part_the_unrelaxed_fragments_kJ_per_mol": 325, "their_relaxation_afterwards_kJ_per_mol": {"the rest": -15, "the ligand": -24}}, "ceilings_on_the_rate": {"method": "A rough ceiling, as no path was searched: the equilibrium constant, times the rate at which the two products would rejoin if every collision of hard spheres 5 Å across did so, and at most kT/h. A barrier to rejoining, a change of spin or the need to line up makes the real rate lower, perhaps by powers of ten. It's the forward rate alone, in the high-pressure limit, so a small molecule at a reactor's pressure can be far slower, and a surface far faster. The rates aren't checked against measurements, and an error of 10 kJ/mol changes one 8-fold at 300 °C. The methods share their entropies, whose error can be tenfold too, and isn't in the spread.", "200 °C": {"log10_of_the_rate_per_s": {"ωB97M-V": -14.7, "PBE0-D3(BJ)": -12.3, "r²SCAN-D4": -12.1, "ωB97M(2)": -14.3, "CCSD(T)": -14.0}, "spread_across_methods_in_powers_of_ten": 2.6, "in_ωB97M-V": {"set_by": "the products' parting", "ΔH_kJ_per_mol": 300, "log10_of_the_prefactor_of_exp(−ΔH/RT)_per_s": 18.5}}, "300 °C": {"log10_of_the_rate_per_s": {"ωB97M-V": -8.8, "PBE0-D3(BJ)": -6.9, "r²SCAN-D4": -6.7, "ωB97M(2)": -8.5, "CCSD(T)": -8.3}, "spread_across_methods_in_powers_of_ten": 2.1, "in_ωB97M-V": {"set_by": "the products' parting", "ΔH_kJ_per_mol": 299, "log10_of_the_prefactor_of_exp(−ΔH/RT)_per_s": 18.4}}, "400 °C": {"log10_of_the_rate_per_s": {"ωB97M-V": -4.7, "PBE0-D3(BJ)": -3.1, "r²SCAN-D4": -2.9, "ωB97M(2)": -4.5, "CCSD(T)": -4.3}, "spread_across_methods_in_powers_of_ten": 1.8, "in_ωB97M-V": {"set_by": "the products' parting", "ΔH_kJ_per_mol": 297, "log10_of_the_prefactor_of_exp(−ΔH/RT)_per_s": 18.3}}}, "species": [{"species": "Hf(CF3)Cl3", "name": "trichloro(trifluoromethyl)hafnium", "formula": "CCl3F3Hf", "spin": "singlet", "starts_relaxed": {"by the learned potential": 16, "by DFT, until clearly higher": 3}, "in_PBE0-D3(BJ)": {"bonds_to_the_centre": [{"ligand": "CF3", "count": 1, "distances_Å": {"Hf–C": 2.272}, "bond_order": 0.73, "relaxed_force_constant_N_per_m": 186, "ligand's_intrinsic_charge_e": -0.38}, {"ligand": "Cl", "count": 3, "distances_Å": {"Hf–Cl": 2.295}, "bond_order": 1.11, "relaxed_force_constant_N_per_m": 267, "ligand's_intrinsic_charge_e": -0.29}], "angles_degrees": {"C–Hf–Cl": [105], "Cl–Hf–Cl": [113]}, "centre's_charge_e": {"intrinsic": 1.25, "Bader": 2.39}, "dipole_moment_D": 2.04, "highest_filled_level_eV": -9.05, "orbital_gap_eV": 6.44, "zero_point_energy_kJ_per_mol": 43.0, "entropy_at_298_K_J_per_mol_K": 441, "strongest_harmonic_infrared_bands_[cm⁻¹,km/mol]": [[231, 27], [389, 16], [405, 167], [1081, 423], [1188, 220]], "atoms_Å": "Hf 0.000 0.000 0.000; F -0.558 -1.524 -2.584; C -0.385 -1.836 -1.281; F 0.637 -2.720 -1.228; F -1.494 -2.506 -0.894; Cl -1.857 1.324 -0.256; Cl 0.258 -0.790 2.140; Cl 1.910 0.948 -0.850"}}, {"species": "HfCl3", "name": "hafnium trichloride", "formula": "Cl3Hf", "spin": "doublet", "⟨S²⟩_in_ωB97M-V": 0.751, "starts_relaxed": {"by the learned potential": 16, "by DFT, until clearly higher": 5}, "in_PBE0-D3(BJ)": {"bonds_to_the_centre": [{"ligand": "Cl", "count": 3, "distances_Å": {"Hf–Cl": 2.307}, "bond_order": 1.06, "relaxed_force_constant_N_per_m": 251, "ligand's_intrinsic_charge_e": -0.33}], "angles_degrees": {"Cl–Hf–Cl": [120]}, "centre's_charge_e": {"intrinsic": 1.0, "Bader": 1.93}, "centre's_intrinsic_spin_population": 1.05, "dipole_moment_D": 0.0, "highest_filled_level_eV": -6.13, "orbital_gap_eV": 3.63, "zero_point_energy_kJ_per_mol": 8.3, "entropy_at_298_K_J_per_mol_K": 347, "strongest_harmonic_infrared_bands_[cm⁻¹,km/mol]": [[393, 173]], "atoms_Å": "Hf 0.000 0.000 0.000; Cl 0.525 -2.243 0.124; Cl -2.089 0.659 -0.722; Cl 1.567 1.585 0.594"}}, {"species": "CF3", "name": "trifluoromethyl radical", "formula": "CF3", "smiles": "F[C](F)F", "spin": "doublet", "⟨S²⟩_in_ωB97M-V": 0.752}], "run_times": ["search over shapes, conformers and spins, with the learned potential OrbMol-v2, 3 runs (4 to 8 atoms): 13 to 28 s each on 4 vCPUs (AMD EPYC).", "PBE0-D3(BJ) relaxations and vibrations, in the DFT code (8 atoms): 752 s on 8 vCPUs (AMD EPYC).", "single points in four functionals, with PBE0's charges and bond orders, in the DFT code (8 atoms): 107 s on 8 vCPUs (AMD EPYC).", "PBE0-D3(BJ) relaxations and vibrations, in the DFT code, 2 runs (4 atoms): 25 to 500 s each on 4 vCPUs (AMD EPYC).", "single points in four functionals, with PBE0's charges and bond orders, in the DFT code, 2 runs (4 atoms): 10 to 69 s each on 4 vCPUs (AMD EPYC).", "PBE0 single points without and with spin–orbit coupling, in the DFT code, 3 runs (4 to 8 atoms): 5 to 28 s each on 4 vCPUs (AMD EPYC).", "CCSD(T) in a triple-zeta basis, and MP2 in a quadruple-zeta one, in the DFT code (8 atoms): 219 s on 16 vCPUs (AMD EPYC).", "CCSD(T) in a triple-zeta basis, and MP2 in a quadruple-zeta one, in the DFT code (4 atoms): 118 s on 8 vCPUs (AMD EPYC).", "CCSD(T) in a triple-zeta basis, and MP2 in a quadruple-zeta one, in the DFT code (4 atoms): 17 s on 4 vCPUs (AMD EPYC).", "PBE0-D3(BJ) single points of the two unrelaxed fragments, in the DFT code (4 atoms): 13 s on 4 vCPUs (AMD EPYC)."]}